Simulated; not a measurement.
{"formula": "KCdB3O6", "space_group": "C2/c", "property": "dielectric response", "method": {"name": "r²SCAN perturbation theory, at 0 K", "program": "dft", "known_error": "In our tests against measurements, in r²SCAN, electronic permittivities of main-group and closed-shell compounds were typically 4% too high (65 crystals)."}, "notes": ["The indices and the reflectance, at normal incidence, hold well below the gap and above the vibrations, and the polarisability is by Clausius and Mossotti's relation. A single permittivity is a mean over directions, and the single index and the reflectance follow from the mean electronic permittivity. The principal indices are listed lowest first, and the birefringence is their spread.", "Tensors have x along a and y in the plane of a and b, and a Born tensor is that of the atom at its site's listed position, with a row for each direction of the field. An element's sites are numbered in the structure's order.", "The listed frequencies are harmonic, at Γ and transverse, with each degenerate set given once. Stability away from Γ wasn't calculated.", "The remaining notes are on the crystal's structure and ground state.", "The gap in r²SCAN is typically 20 to 30% too narrow, by our tests."], "caution": "Some of these results are doubtful; see the notes after them.", "structure": {"cell": {"a": 7.203, "b": 13.276, "c": 12.466, "beta": 106.78}, "sites": [["K", "8f", 0.0767, 0.2427, 0.1314], ["Cd", "8f", 0.0523, 0.426, 0.6226], ["B", "8f", 0.1233, 0.1928, 0.6262], ["B", "8f", 0.1562, 0.0789, 0.9118], ["B", "8f", 0.1717, 0.0113, 0.6561], ["O", "8f", 0.0294, 0.0018, 0.3799], ["O", "8f", 0.0774, 0.1752, 0.9119], ["O", "8f", 0.1521, 0.4333, 0.0615], ["O", "8f", 0.1999, 0.2833, 0.6277], ["O", "8f", 0.2105, 0.432, 0.8166], ["O", "8f", 0.2431, 0.1094, 0.6631]], "relaxed_in": "r²SCAN", "starting_structure": "a measured one from the Crystallography Open Database"}, "values": {"static_permittivity": null, "electronic_permittivity": 2.57, "ionic_permittivity": null, "refractive_index": 1.6, "principal_refractive_indices": [1.53, 1.635, 1.641], "birefringence": 0.111, "reflectance_below_the_gap": 0.054, "electronic_polarisability_Å3_per_formula_unit": 11.7, "static_permittivity_tensor": null, "electronic_permittivity_tensor": [[2.64, 0, 0.13], [0, 2.67, 0], [0.13, 0, 2.39]], "born_charges_e": [{"site": "K", "mean": 1.2, "tensor": [[1.21, 0.01, 0.02], [-0.01, 1.24, -0.02], [0.01, -0.02, 1.15]]}, {"site": "Cd", "mean": 2.3, "tensor": [[2.24, 0.13, 0.07], [-0.18, 2.25, 0.03], [0.04, -0.11, 2.4]]}, {"site": "B1", "mean": 2.02, "tensor": [[2.07, 0.17, 0.53], [0.67, 3.12, -0.17], [0.52, -0.23, 0.87]]}, {"site": "B2", "mean": 2.05, "tensor": [[2.99, -0.05, 0.6], [-0.42, 2.16, 0.02], [0.7, 0.11, 0.98]]}, {"site": "B3", "mean": 2.08, "tensor": [[2.54, -0.73, 0.68], [-0.28, 2.69, -0.17], [0.67, -0.32, 1.0]]}, {"site": "O1", "mean": -1.53, "tensor": [[-2.37, 0.5, -0.57], [0.31, -1.35, 0.12], [-0.65, 0.24, -0.86]]}, {"site": "O2", "mean": -1.51, "tensor": [[-1.96, 0.59, -0.36], [0.79, -1.82, 0.08], [-0.38, 0.06, -0.75]]}, {"site": "O3", "mean": -1.71, "tensor": [[-2.31, 0.36, -0.39], [0.41, -1.34, -0.01], [-0.43, -0.08, -1.49]]}, {"site": "O4", "mean": -1.64, "tensor": [[-1.33, -0.12, -0.08], [-0.32, -2.57, -0.03], [-0.07, -0.01, -1.01]]}, {"site": "O5", "mean": -1.73, "tensor": [[-1.89, -0.72, -0.24], [-0.52, -1.75, -0.26], [-0.18, -0.25, -1.55]]}, {"site": "O6", "mean": -1.52, "tensor": [[-1.19, 0.27, -0.25], [0.06, -2.64, 0.24], [-0.24, 0.27, -0.73]]}], "infrared_active_frequencies_cm-1": [14, 53, 81, 84, 99, 100, 106, 112, 113, 127, 127, 132, 139, 143, 150, 153, 160, 173, 173, 186, 195, 219, 226, 240, 268, 302, 334, 416, 421, 435, 437, 489, 495, 500, 503, 610, 615, 647, 652, 683, 694, 701, 714, 718, 752, 777, 778, 973, 975, 976, 979, 1146, 1146, 1261, 1263, 1273, 1286, 1370, 1382, 1403, 1404, 1496, 1523], "permittivity_that_each_adds": null, "other_optical_frequencies_cm-1": [48, 53, 65, 70, 85, 95, 97, 101, 106, 109, 124, 125, 130, 135, 140, 140, 145, 159, 160, 171, 175, 191, 192, 193, 224, 233, 246, 250, 294, 327, 414, 420, 437, 437, 492, 500, 506, 509, 607, 613, 655, 658, 675, 693, 699, 705, 745, 757, 777, 778, 975, 976, 978, 980, 1146, 1146, 1257, 1264, 1282, 1297, 1379, 1380, 1414, 1418, 1516, 1541], "highest_polar_longitudinal_frequency_cm-1": 1540}, "ground_state": {"method": "r²SCAN", "program": "dft", "energy_above_hull_meV_per_atom": 15, "magnetic_order": "none"}, "notes_on_the_results": {"notes": ["The static permittivity is too unsure to count as a result. A polar vibration, at 14 cm⁻¹, is too near zero to tell whether the crystal would distort, since for such a vibration a real frequency under 27 cm⁻¹ can't be told from an imaginary one. As calculated, the static permittivity would be 5.51 along b, and from 5.27 to 10.5 in the plane of a and c, with a mean of 7.09. The polar vibrations' mean frequency, weighted by what each adds and taken over inverse squares, is only roughly 26 cm⁻¹.", "The lowest optical vibration's kinetic energy is 44% O, 26% Cd, 18% K and 12% B, and the highest one's 75% B and 25% O.", "The structure's symmetry forbids piezoelectricity."]}, "run_times": {"this_property": ["r²SCAN DFPT Γ-point phonons, permittivity and Born charges with their ground state (44 atoms, 24 k-points, further k-points of its own for the field's response): 9 s on one H100 GPU."]}}